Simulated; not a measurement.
{"material": "amorphous Fe₆₇B₂₀W₈Zr₅", "nominal_atomic_percent": {"B": 20.0, "Fe": 67.0, "W": 8.0, "Zr": 5.0}, "how_its_cells_were_made": "The learned potential PET-OMat-S 1.0 cooled 4 melts of about 100 atoms (starting temperature 3600 to 4000 K) at 98 to 110 K/ps, with its pressure corrected to DFT's, to 45% of their starting temperature, and then to 300 K in a few ps. VASP, in r²SCAN at one k-point, with collinear spin from a ferromagnetic start, then relaxed each glass's atoms and volume at 0 K. So fast a quench leaves more disorder than a real glass has, and the composition may really crystallise or unmix.", "cell": "Number 4 of 4. One cell's values scatter about the glass's.", "atoms_in_the_cell": {"B": 20, "Fe": 67, "W": 8, "Zr": 5}, "structure": {"method": "A learned potential's quench, relaxed in r²SCAN by VASP.", "cubic_cell_side_angstrom": 10.444, "positions_angstrom": {"B": [[4.49, 3.22, 6.83], [8.38, 3.07, 8.29], [0.95, 5.15, 0.86], [2.86, 2.81, 9.59], [1.06, 10.08, 2.26], [1.95, 3.37, 3.25], [6.13, 8.84, 8.83], [0.07, 8.47, 6.48], [7.17, 6.13, 8.3], [3.82, 10.24, 5.43], [0.5, 1.67, 7.08], [6.33, 5.88, 5.39], [7.5, 3.08, 5.13], [0.52, 6.43, 10.21], [1.92, 8.58, 2.92], [5.92, 4.39, 1.89], [8.06, 6.43, 5.29], [6.09, 9.42, 3.36], [2.86, 7.99, 8.96], [1.42, 4.6, 4.39]], "Fe": [[8.94, 2.73, 3.69], [3.38, 4.64, 5.52], [5.63, 3.79, 5.23], [6.36, 2.69, 3.28], [2.02, 10.25, 4.31], [3.93, 1.49, 0.7], [10.25, 3.65, 7.56], [9.78, 4.67, 5.03], [9.3, 1.1, 8.37], [7.48, 4.86, 3.94], [5.54, 0.43, 9.33], [1.08, 1.97, 9.05], [3.24, 0.77, 8.86], [4.11, 3.33, 2.76], [8.02, 3.82, 1.76], [1.39, 4.57, 9.19], [0.28, 8.46, 4.21], [2.11, 6.65, 4.35], [6.7, 2.45, 7.26], [0.96, 7.18, 8.37], [8.58, 8.58, 5.41], [0.72, 7.01, 1.99], [10.04, 0.37, 3.78], [8.99, 8.57, 7.98], [8.98, 2.16, 6.21], [5.51, 5.03, 7.24], [5.82, 9.44, 5.54], [4.3, 8.9, 10.39], [2.67, 6.34, 10.34], [6.05, 0.1, 1.48], [5.96, 2.46, 0.98], [7.5, 1.76, 9.77], [1.73, 0.76, 0.49], [4.82, 1.12, 6.77], [2.29, 0.59, 6.58], [1.29, 5.13, 6.52], [9.24, 5.87, 0.91], [9.89, 0.15, 0.32], [3.6, 4.62, 8.4], [8.2, 1.25, 1.77], [4.82, 2.63, 8.86], [4.64, 7.0, 5.77], [9.7, 8.1, 10.24], [2.95, 6.56, 7.34], [4.08, 4.08, 0.39], [6.73, 7.57, 4.11], [1.59, 8.64, 0.5], [10.14, 10.4, 6.11], [9.31, 5.86, 8.77], [5.0, 6.16, 0.86], [3.32, 9.87, 1.91], [3.48, 2.15, 5.01], [2.43, 2.86, 7.3], [9.24, 6.59, 3.58], [7.18, 6.15, 1.97], [7.7, 9.8, 10.04], [5.67, 8.14, 1.87], [2.11, 8.5, 6.03], [4.76, 0.71, 3.51], [0.05, 4.46, 2.67], [9.79, 6.61, 6.43], [6.87, 7.56, 6.92], [0.17, 1.91, 2.15], [2.45, 1.48, 2.8], [1.92, 3.28, 1.01], [3.29, 7.35, 1.95], [2.49, 5.19, 2.46]], "W": [[4.99, 6.86, 8.86], [7.23, 10.3, 7.42], [4.92, 5.8, 3.46], [4.31, 9.08, 7.51], [4.05, 8.52, 4.02], [0.86, 2.47, 4.99], [7.29, 7.36, 10.14], [7.91, 4.71, 6.75]], "Zr": [[7.46, 0.63, 4.54], [6.76, 4.43, 9.8], [9.75, 3.2, 10.4], [1.03, 9.72, 8.49], [8.53, 8.85, 2.27]]}}, "density": {"method": "The volume that VASP's r²SCAN gave after the learned potential's quench.", "known_error": "Against 31 measured amorphous metals it was 3% high on average, and its root-mean-square error in a change was 9%.", "g_per_cm3": 8.58}}